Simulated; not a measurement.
{"material": "amorphous Hf₆₈Ta₃₂ oxide", "nominal_atomic_percent": {"Hf": 21.52, "O": 68.35, "Ta": 10.13}, "how_its_cells_were_made": "The learned potential PET-MAD-S 1.6 cooled 6 melts of about 99 atoms (starting temperature 4400 to 4500 K) at 97 to 99 K/ps, with its pressure corrected to DFT's, to 45% of their starting temperature, and then to 300 K in a few ps. VASP, in r²SCAN+rVV10 without spin, then relaxed each glass's atoms and volume at 0 K. Springs kept the hot anions from pairing. So fast a quench leaves more disorder than a real glass has, and the composition may really crystallise or unmix.", "cells": 6, "density": {"method": "The volume that VASP's r²SCAN+rVV10 gave after the learned potential's quench.", "known_error": "It was 4% from the measured density (root mean square) in 45 oxide glasses and dense films.", "g_per_cm3": 9.09}, "thermal_conductivity": {"method": "Calculated by the harmonic theory of Allen and Feldman, in r²SCAN+rVV10 without spin, by our plane-wave PAW DFT code. That relaxed each cell's atoms again at its volume, to 0.003 eV/Å, and found its force constants by perturbation theory, at 500 eV and Γ. They were interpolated to 4×4×4 wavevectors, with the long-ranged forces of the Born charges. A mode's diffusivity sums its couplings to the others by the heat flux, and we gave that sum's delta function a Gaussian's standard deviation of 1.1 to 1.2 meV, which is four spacings of the lower half of the modes. The modes have Bose–Einstein statistics, and the structure is frozen at every temperature. Anharmonicity, the long free paths of sound waves, any electrons' heat and a film's interfaces are left out.", "known_error": "It usually reads low, and it failed its check on films. For about 55 bulk oxide glasses at room temperature, it gave a median 0.8 of the measured value, and 0.65 to 1.1 for eight in ten. About a quarter of those were measured as diffusivities, which we multiplied by our own heat capacities. For 19 oxide and nitride films the median was 0.8 too, but that range was 0.5 to 1.6, and it predicted the changes between one laboratory's films no better than assuming none. In–Zn and In–Ga–Zn oxides read 0.45 to 0.75, and no oxide of Hf or Zr could be checked. Other temperatures are nearly unchecked, and the cold values can be much lower still, as Si₃N₄'s was at 100 K.", "numerical_tests": "In tests on three to fourteen oxide cells each, other k-points, a higher cutoff or HSE06 moved the value at 300 K by under 2%. Twice the atoms moved Al₂O₃'s by 2%, and SiO₂'s by −1 ± 8%. VASP's force constants, with our own sum, agreed within 3% in two cells.", "cautions": ["Some of these results are doubtful; see the notes after them."], "at_300_k_w_per_m_k": 0.804, "its_standard_error_over_the_cells": 0.02, "by_cell_at_300_k_w_per_m_k": {"1": 0.834, "2": 0.769, "3": 0.806, "4": 0.733, "5": 0.802, "6": 0.879}, "thermal_diffusivity_at_300_k_mm2_per_s": 0.321, "by_temperature_w_per_m_k": {"100 K": 0.392, "150 K": 0.54, "200 K": 0.655, "250 K": 0.741, "300 K": 0.804, "400 K": 0.885, "500 K": 0.931, "600 K": 0.96}, "notes_on_the_results": {"cautions": ["In cells 5 and 6, some interpolated modes away from Γ are imaginary, and are left out."]}}, "minimum_thermal_conductivity": {"method": "Cahill and Pohl's formula, for comparison, with the speeds of sound from Voigt's averages of VASP's r²SCAN+rVV10 elastic constants. For those a learned potential proposed how the ions follow a strain.", "known_error": "For about 75 oxides and nitrides, the value at 300 K was a median 1.0 times the measured one, and 0.7 to 1.6 for eight in ten. Such cells' Young's moduli average about a fifth under the measured ones, so the speeds are probably a tenth low.", "longitudinal_and_transverse_speeds_km_per_s": [4.56, 2.39], "at_300_k_w_per_m_k": 0.88, "at_high_temperature_w_per_m_k": 0.97}, "thermodynamics": {"method": "Our harmonic sums over the same r²SCAN+rVV10 modes of our DFT code, at constant volume.", "known_error": "They weren't checked against measurements. They leave out anharmonicity, expansion, the glass transition and the configurational entropy.", "heat_capacity_j_per_g_k": {"100 K": 0.116, "150 K": 0.172, "200 K": 0.217, "250 K": 0.25, "300 K": 0.275, "400 K": 0.308, "500 K": 0.326, "600 K": 0.338}, "vibrational_entropy_at_300_k_j_per_k_and_mole_of_atoms": 20.0, "zero_point_energy_mev_per_atom": 69.6}, "vibrations": {"method": "Our sums over the same harmonic r²SCAN+rVV10 modes and Allen–Feldman diffusivities of our DFT code, with the cells pooled. A participation ratio is 1 where all atoms share a mode's energy equally.", "known_error": "They weren't checked against measurements. In four cells of various glasses, VASP's wavenumbers agreed within about 5 cm⁻¹ (root mean square). So small a cell describes the lowest band poorly, and overstates a localised mode's participation ratio.", "columns": ["per cent of the modes", "their mean diffusivity in mm²/s", "per cent of the conductivity at 300 K", "their mean participation ratio at Γ", "per cent of the infrared intensity at Γ, by the Born charges of every cell"], "by_wavenumber_per_cm": {"0 to 50": [1.8, 0.789, 5.9, 0.21, 0.1], "50 to 100": [8.2, 0.448, 15.2, 0.24, 0.7], "100 to 150": [10.0, 0.367, 14.8, 0.27, 1.4], "150 to 200": [9.0, 0.311, 11.0, 0.33, 3.0], "200 to 250": [8.3, 0.244, 7.7, 0.35, 5.5], "250 to 300": [6.7, 0.248, 6.0, 0.34, 10.6], "300 to 350": [6.5, 0.291, 6.5, 0.33, 12.5], "350 to 400": [6.4, 0.299, 6.2, 0.34, 12.0], "400 to 450": [6.8, 0.293, 6.0, 0.33, 9.8], "450 to 500": [6.7, 0.273, 5.1, 0.3, 9.8], "500 to 550": [5.5, 0.271, 3.8, 0.27, 7.0], "550 to 600": [5.3, 0.271, 3.3, 0.25, 7.1], "600 to 650": [4.5, 0.306, 2.8, 0.26, 6.6], "650 to 700": [3.7, 0.314, 2.2, 0.25, 4.2], "700 to 750": [2.8, 0.345, 1.6, 0.25, 3.5], "750 to 800": [2.8, 0.27, 1.1, 0.21, 1.6], "800 to 850": [2.1, 0.186, 0.5, 0.16, 1.6], "850 to 900": [1.9, 0.137, 0.3, 0.1, 1.8], "900 to 950": [0.6, 0.118, 0.1, 0.05, 0.8], "950 to 1000": [0.2, 0.034, 0.0, 0.03, 0.4]}}, "dielectric_response": {"method": "Perturbation theory in r²SCAN+rVV10 by our DFT code, on a shifted 2×2×2 mesh, with the ions' part from the harmonic modes at Γ. One soft mode can dominate that part in a cell, so these are medians over every cell.", "known_error": "These weren't themselves checked against measurements. In 356 oxide cells both constants were a median 2% above those of a method in VASP, whose static constant erred by about 25% against measured oxides. That one was 1.6 to 1.8 times too high for five of nine films with much La or Zr, and only 0.4 to 0.6 of the four highest measured constants, those of Nb₂O₅, SrTa₂O₆, LaLuO₃ and a bismuth borate.", "electronic_dielectric_constant": 4.47, "static_dielectric_constant": 20.4, "mean_born_charges_e": {"Hf": 5.14, "O": -2.48, "Ta": 5.86}}, "run_times": ["r²SCAN+rVV10 relaxation, perturbation theory with a field and Allen–Feldman sums in our DFT code, 6 runs (98 to 101 atoms): 598 to 794 s each on 16 vCPUs (AMD EPYC)."]}